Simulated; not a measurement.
{"property": "binding of a point defect to a dislocation", "host": "BAs", "host_structure": "zinc-blende", "dislocation": "90° Shockley partial", "burgers_vector": "1/6⟨112⟩, 1.95 Å long", "line": "⟨110⟩", "glide_plane": "{111}", "core": "B core", "form": "glide set, with the double-period reconstruction", "defect": "Bi in place of As", "series": ["Substitutes for As, and its vacancy, at the 90° Shockley partial (B core; double period) in BAs, by defect", "Bi in place of As at the dislocations of BAs, by dislocation"], "definition": "The defect's energy in the perfect crystal less that at its best place found at the core, each over the same cell without it, so that a positive value means attraction. The defect is defined by the atoms added and removed, and may take any shape. The main value has the Fermi level at the middle of each method's own gap, and on each side the charge that HSE06 makes stable there, among those found. The cores' own bands keep their filling.", "cell": "A periodic cell of 576 atoms, 13.5 Å long along the line, has two straight dislocations of opposite sign, joined by a ribbon of intrinsic stacking fault. Each lies 17 Å from the nearest other, and the cell was strained to cancel its mean stress, except along the line. The two cores are chemically unlike, and can carry opposite charges, which shifts each one's electrostatic potential. One dislocation takes the defect.", "method": "Plane-wave PAW DFT in our DFT code, at 0 K, with no vibrations or spin–orbit coupling. Every run has a cutoff of 330 eV (the middle of its fade, and below the program's default for many elements), with our DFT code's larger frozen core for As, and Gaussian smearing of 0.01 eV. r²SCAN relaxed the structures, at its own lattice. The values in HSE06 and a dielectric-dependent r²SCAN hybrid (10.7% exact exchange, which is 1/ε∞ in r²SCAN) are single points on those. Each supercell's energy follows our DFT code's search for lower electronic states, magnetic ones included. The reference is a perfect supercell of 576 atoms with the same length along the line. Forces are under 0.02 eV/Å, at the k-point (¼, ¼, ¼). Charged cells have Kumagai and Oba's correction, with r²SCAN's static permittivity (a mean of 9.4), and the two cells are aligned by the potential at the atoms farthest from the cores. A charge counts only where our own test finds its carriers bound to the defect, and not spread through the cell or along a core. A carrier that only a hybrid's own relaxation would trap is missed.", "search": "At the core the learned potential PET-MAD made 65 relaxations, from unlike sites and from random leaps. At each charge of the main search another learned potential relaxed 45 starts. DFT relaxed 21 structures: the lowest of those and some sites picked for their strain or bonding, and at other charges its own lowest and some with a bond opened. The perfect crystal was searched likewise, with 3 in DFT.", "known_errors": "This kind of calculation missed its small check against measurements. In Si, r²SCAN binds neutral O 44% and neutral B 90% more strongly than measured, and neutral Au 53% more weakly, though measurements average over sites. A weaker check of sites, mostly against images of nitride alloys, passed with 9 of 10: in eight cases in GaN, AlN and diamond (four from one experiment) r²SCAN puts the solute on the observed side of the core, as its size alone would, and in GaN it picks the dislocation that gathers more Al, but not the one that gathers more Mg. Binding energies in other hosts, and the charge levels, are unchecked. In 15 repeats, a cell with 1.8 times the atoms changed r²SCAN's binding by 0.025 eV (3%) on average, and by up to 0.08 eV (20%) for a charged dopant in GaAs. In 5, a longer line changed it by 0.016 eV (1%) on average. In 29 random cases, two searches from different seeds, one twice as wide and neither with exchanges of atoms, gave main values within 0.05 eV in 25. For a vacancy and an interstitial in SiC they differed by 0.6 and 0.7 eV (19 and 66%). In 6 cases the energy at some charge differed by over 0.1 eV, so the other charges and the levels are less sure. On 67 bindings in 14 semiconductors, r²SCAN in VASP differed by 0.024 eV (2%) on average, and at most by 0.18 eV (43%), for Cu in InP. That leaves out five in which VASP ended in another spin state, and those in which it gave no value. In 58 tests of r²SCAN, PBEsol and RPBE on small cells, these settings gave forces within 0.5% of those at 600 eV with the default cores.", "doubts": ["Some of these results are doubtful; see the notes after them."], "charge": {"at_the_core": 0, "in_the_perfect_crystal": 0}, "binding_energy_eV": {"r²SCAN": 0.91, "HSE06": 0.9, "dielectric-dependent r²SCAN hybrid": 0.92}, "by_charge": {"+2": {"r²SCAN at the core": "4 B at 2.26–2.38 Å, 0.0 μB, but not stable while the clean core is neutral, so the core itself may hold these carriers", "r²SCAN in the perfect crystal": "leaves holes in a band"}, "+1": {"r²SCAN at the core": "4 B at 2.27–2.38 Å, 1.0 μB, but not stable while the clean core is neutral, so the core itself may hold these carriers", "r²SCAN in the perfect crystal": "not calculated"}, "0": {"r²SCAN at the core": "4 B at 2.29–2.38 Å, 0.0 μB", "r²SCAN in the perfect crystal": "4 B at 2.26 Å, 0.0 μB", "binding_eV": {"r²SCAN": 0.91, "HSE06": 0.9}}, "−2": {"r²SCAN at the core": "changes the other dislocation's bonds, probably by passing carriers to it", "r²SCAN in the perfect crystal": "leaves electrons in a band"}}, "charge_levels": {"about": "Transitions between the charges that count, in eV above the perfect crystal's valence edge, so with no shallow, hydrogen-like ones. HSE06 has only the charges that r²SCAN makes stable, or nearly so, in or near its gap, at the core or in the crystal. The core's are given only within the window in which the clean core stays neutral, as judged by the clean array's bands and by opening a bond to trap two carriers.", "r²SCAN": {"crystal's_gap": 1.4, "in_the_perfect_crystal": "none found", "window": [0.11, 0.54], "at_the_core": "none found", "binding_eV_with_the_Fermi_level_at_the_window's_ends": [0.91, 0.91]}, "HSE06": {"crystal's_gap": 1.84, "in_the_perfect_crystal": "none found", "window": [0.13, 0.98], "at_the_core": "none found", "binding_eV_with_the_Fermi_level_at_the_window's_ends": [0.9, 0.9]}}, "by_place": {"about": "r²SCAN's binding at each unlike place that it relaxed, with the charge 0 there and in the perfect crystal.", "columns": ["x from the core's middle (Å)", "y", "the clean site's volume (% over the crystal's)", "nearest atoms", "binding (eV)"], "rows": [[-1.9, -3.3, 8.6, "4 B at 2.29–2.38 Å", 0.91], [1.1, -3.4, 6.4, "4 B at 2.26–2.36 Å", 0.73], [-3.2, -0.7, 8.2, "4 B at 2.23–2.37 Å", 0.66], [0.5, -0.6, 5.2, "4 B at 2.24–2.38 Å", 0.45], [9.7, 7.6, 0.3, "4 B at 2.26–2.27 Å", 0.03, "between the dislocations"], [2.0, 4.9, -4.8, "4 B at 2.20–2.25 Å", -0.54]]}, "structures_in_r²SCAN": {"about": "Of the main states. Atoms are given in Å from the guest, with z along the line, and at the core y normal to {111}. The crystal's nearest neighbours are 2.07 Å apart. A Löwdin charge depends on its basis, and suits only a comparison of the two places.", "clean_core": {"period_ang": 6.77, "in_6.77_ang_of_line": {"rings_of_3_4_5_or_7_atoms": {"5": 4, "7": 8}, "atoms_without_their_four_usual_neighbours": {"B bonded to 3 As and 1 B": 4}}, "shortest_and_longest_bonds_ang": {"B–As": [2.0, 2.22], "B–B": [1.79, 1.79]}, "least_and_greatest_bond_angle_deg": [91, 134]}, "at_the_core": {"ang_from_the_core's_middle": 3.8, "side": "away from the extra half-plane (stretched)", "clean_site's_Voronoi_volume_percent_over_the_crystal's": 8.6, "clean_site's_neighbours": {"B": 4}, "nearest_atoms": "4 B at 2.29–2.38 Å", "ang_off_its_site": 0.06, "host_atoms_that_moved_over_0.3_bonds": 0, "Lowdin_charge_e": 0.77, "moment_added_to_the_cell_muB": 0.0, "atoms": ["Bi 0.00 0.00 0.00", "B -1.24 0.63 -1.82", "B -1.29 0.62 1.82", "B -0.03 -2.34 -0.01", "B 2.27 0.70 -0.12", "As -1.35 2.70 -1.57", "As -0.17 -0.14 3.40", "As 3.01 -0.06 1.65", "As -0.17 -0.13 -3.44", "B -0.43 3.48 0.29", "As 3.02 -0.06 -1.84", "As 0.96 -2.95 1.69", "As 0.96 -2.94 -1.72", "As -3.13 -0.16 -1.71", "As -2.02 -2.96 0.00", "As -1.57 2.68 1.80", "As -3.16 -0.18 1.70"]}, "in_the_perfect_crystal": {"nearest_atoms": "4 B at 2.26 Å", "ang_off_its_site": 0.0, "host_atoms_that_moved_over_0.3_bonds": 0, "Lowdin_charge_e": 0.83, "moment_added_to_the_cell_muB": 0.0, "relaxation_volume_from_the_cell's_pressure_ang3": 11.8, "atoms": ["Bi 0.00 0.00 0.00", "B -1.07 0.76 -1.84", "B -1.07 0.76 1.84", "B 2.13 0.76 0.00", "B 0.00 -2.26 0.00", "As -0.01 0.01 -3.42", "As -0.01 0.01 3.42", "As 2.98 0.01 -1.71", "As 2.98 0.01 1.71", "As 0.99 -2.81 -1.71", "As 0.99 -2.81 1.71", "As 1.99 2.80 0.00", "As -1.97 -2.81 0.00", "As -1.00 2.80 -1.72", "As -1.00 2.80 1.72", "As -2.97 0.01 1.72", "As -2.97 0.01 -1.72"]}}, "notes_on_the_results": {"doubts": ["In r²SCAN the clean cell would itself take up charge at that Fermi level, so the neutral line isn't the true reference there."]}, "run_times": ["r²SCAN relaxation of the host alone in the dipole's cell, with a search for lower electronic states, in our DFT code (576 atoms): 20 s on one H100.", "a search of a defect's sites and shapes, with the learned potential PET-MAD, 2 runs (576 atoms): 238 to 320 s each on 16 vCPUs (AMD EPYC 9755).", "r²SCAN relaxation of the defect in the dipole's cell, with a search for lower electronic states, in our DFT code, 21 runs (576 atoms): 21 to 50 s each on one H100.", "relaxations with a learned potential, and not DFT, 7 runs (576 atoms): 3 to 9 s each on one shared H100.", "HSE06 single point of the defect in the dipole's cell, with a search for lower electronic states, in our DFT code, 2 runs (576 atoms): 40 to 153 s each on one H100.", "HSE06 single point of the host alone in the dipole's cell, with a search for lower electronic states, in our DFT code (576 atoms): 34 s on one H100.", "r²SCAN relaxation of carriers that the clean core traps, in the dipole's cell, with a search for lower electronic states, in our DFT code, 2 runs (576 atoms): 23 to 40 s each on one H100.", "dielectric-dependent r²SCAN hybrid single point of the defect in the dipole's cell, with a search for lower electronic states, in our DFT code (576 atoms): 44 s on one H100.", "dielectric-dependent r²SCAN hybrid single point of the host alone in the dipole's cell, with a search for lower electronic states, in our DFT code (576 atoms): 42 s on one H100.", "r²SCAN relaxation of the host alone in the perfect supercell, with a search for lower electronic states, in our DFT code (576 atoms): 20 s on one H100.", "r²SCAN relaxation of the defect in the perfect supercell, with a search for lower electronic states, in our DFT code, 3 runs (576 atoms): 23 to 27 s each on one H100.", "HSE06 single point of the defect in the perfect supercell, with a search for lower electronic states, in our DFT code (576 atoms): 38 s on one H100.", "HSE06 single point of the host alone in the perfect supercell, with a search for lower electronic states, in our DFT code (576 atoms): 38 s on one H100.", "dielectric-dependent r²SCAN hybrid single point of the defect in the perfect supercell, with a search for lower electronic states, in our DFT code (576 atoms): 49 s on one H100.", "dielectric-dependent r²SCAN hybrid single point of the host alone in the perfect supercell, with a search for lower electronic states, in our DFT code (576 atoms): 47 s on one H100."]}